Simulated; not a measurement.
{"formula": "ZrSiO4", "space_group": "I4_1/amd", "property": "the band gap as a Kohn–Sham gap plus an explicit derivative discontinuity", "method": {"name": "the GLLB-SC potential, starting from the crystal as relaxed in r²SCAN", "program": "GPAW 26.7.0", "run_in": "GLLB-SC", "in_general": "Kuisma and colleagues' potential (2010) models exact exchange, and jumps when an electron is added. It runs self-consistently on the ground state's structure, in any antiferromagnetic order, without spin–orbit coupling. Against measured gaps (Tran and Blaha's list, 2017), at measured cells, ours err by 0.35 eV without bias for 29 common s–p semiconductors. They average 0.8 eV too high for 19 wide-gap insulators, and 0.9 too low for four copper(I) compounds. GPAW gives the levels and the discontinuity, and our own scripts find the band edges. Any check in JDFTx uses pseudopotentials from an atomic solver of our own, since it can't read GPAW's files."}, "structure": {"origin_choice": 2, "cell": {"a": 6.624, "c": 5.988}, "sites": [["Zr", "4a", 0, 0.75, 0.125], ["Si", "4b", 0, 0.25, 0.375], ["O", "16h", 0, 0.066, 0.1959]], "relaxed_in": "r²SCAN", "starting_structure": "a measured one from the Crystallography Open Database"}, "values": {"band_gap_in_GLLB-SC_in_eV": 8.11, "excess_of_the_least_direct_gap_over_the_band_gap_in_GLLB-SC_in_eV": 0.29}, "notes_on_the_results": {"notes": ["Band gap in GLLB-SC, by GPAW, on the structure that r²SCAN gave: 8.11 eV, indirect, from Γ to a point near k = (0.46, 0.46, 0.5). The least direct gap is 8.40 eV, at a point near k = (0.4, 0, 0.41). Here k is in the reciprocal axes of the conventional cell.", "The Kohn–Sham levels lie 6.38 eV apart, and the derivative discontinuity raises the empty ones by 1.73 eV.", "Band gap in r²SCAN itself, by our DFT code in the ground state: 5.24 eV, indirect, from Γ to a point near k = (0.42, 0.39, 0.45)."]}, "run_times": {"this_calculation": ["GPAW, GLLB-SC ground state and band-edge search (12 atoms, 4×4×4 k-mesh): 78 s on 16 vCPUs (Intel Xeon)."]}}